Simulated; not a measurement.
{"formula": "Sc8Mg", "space_group": "Fmmm", "property": "plasma frequency and Fermi velocity", "method": {"name": "r²SCAN", "program": "The DFT code and BoltzTraP2 26.3.1", "known_error": "In our tests on 28 metals, its plasma frequencies missed the measured ones by 13% in the median and were mostly too high, most of all in the magnets Fe and FeSn, at 1.7 and 2.6 times the measured."}, "notes": ["BoltzTraP2 interpolated the bands from 426 irreducible k-points. The sums over the Fermi surface are at 300 K, without spin–orbit coupling. The plasma frequency is Drude's, unscreened. All electrons are taken to have one mean free path λ, which isn't calculated. Correlations that make electrons heavier are left out.", "These are the figures of the magnetic order that is given, and can change much with that order.", "The remaining notes are on the crystal's structure and ground state.", "r²SCAN can give a metal moments that are too large, or that the real one lacks, and can choose the wrong order."], "caution": "The crystal's structure or ground state is in some doubt; see the notes after the results.", "structure": {"cell": {"a": 4.748, "b": 13.173, "c": 14.29}, "sites": [["Sc", "8h", 0, 0.3316, 0], ["Sc", "8i", 0, 0, 0.3299], ["Sc", "16m", 0, 0.1689, 0.1665], ["Mg", "4a", 0, 0, 0]], "relaxed_in": "r²SCAN", "starting_structure": "a calculated one from the Alexandria database"}, "values": {"plasma_frequency_eV": 1.69, "rms_fermi_velocity_1e5_m_per_s": 1.96, "resistivity_times_mean_free_path_1e-16_ohm_m2": 35.8, "lowest_plasma_frequency_eV": 1.39, "highest_plasma_frequency_eV": 1.99, "resistivity_times_mean_free_path_along_best_axis_1e-16_ohm_m2": 26.8, "resistivity_times_mean_free_path_along_worst_axis_1e-16_ohm_m2": 49.2, "spin_polarisation_of_current_percent": 6}, "ground_state": {"method": "r²SCAN", "program": "dft", "energy_above_hull_meV_per_atom": 63, "magnetic_order": "ferrimagnetic"}, "notes_on_the_results": {"notes": ["The plasma frequency is 1.99 eV along a, 1.63 along c and 1.39 along b, with a root mean square of 1.69.", "The resistivity times λ is 26.8 × 10⁻¹⁶ Ω m² along a, 38.2 along c and 49.2 along b, with a harmonic mean of 35.8.", "The mean plasma frequency is 1.23 eV for the majority spin and 1.16 eV for the minority spin, which add in squares. In these sums the two spins have 0.33 and 0.38 states per eV and atom, with root-mean-square velocities of 2.10 and 1.84 × 10⁵ m/s. With one relaxation time, the current's spin polarisation is 6%, in favour of the majority spin.", "The remaining notes are on the crystal's structure and ground state.", "The crystal's relaxation began in space group I4/mmm with 9 atoms in the primitive cell, and didn't keep that symmetry.", "Against the structure on which the magnetic orders were first compared, the lowest one's relaxation strains the crystal by up to 5.8%."]}, "run_times": {"this_property": ["r²SCAN single point with band energies, 5 runs (9 atoms, 384 k-points, spin-polarised): from 25 s (bands at 168 k-points) to 35 s (bands at 320 k-points) on 16 vCPUs (AMD EPYC), summing to 2.6 min.", "BoltzTraP2, band interpolation and Boltzmann transport, 3 runs (9 atoms, 18 bands): from 6 s (168 irreducible k-points) to 10 s (426 irreducible k-points) on 4 vCPUs (Intel Xeon), summing to 24 s.", "Together these used 43 vCPU-minutes."]}}